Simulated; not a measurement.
{"formula": "SrEuAuSb", "space_group": "F-43m", "property": "Mössbauer parameters", "of": {"nucleus": "151Eu"}, "method": {"name": "r²SCAN+rVV10", "program": "dft", "known_error": "In our tests its isomer shifts missed 26 measured ones by 1.3 mm/s on average, of a range of 14."}, "notes": ["The parameters are for atoms at rest. Velocities are for the γ ray of 21.54 keV.", "The isomer shift is against EuF₃, from the density at the nucleus by a straight line that is fitted to the measured shifts of 26 sites. It spreads the shifts of Eu(II) about half as widely again as they are measured. For Eu(III) it has held only in oxides and a fluoride. Beside Cl and Br, r²SCAN left that ion partly divalent, and its shift 4 mm/s too low.", "The values leave out spin–orbit coupling.", "The remaining notes are on the crystal's structure and ground state.", "r²SCAN can make the volume of a compound of divalent Eu 5% too small.", "r²SCAN puts europium's filled 4f states too high, so the real gap may be much wider than r²SCAN's.", "The ground state's two gaps alone don't show whether spin–orbit coupling has inverted the bands.", "r²SCAN+rVV10 can choose the wrong magnetic order, or give one to a crystal that really has none."], "values": {"sites": {"Eu": {"isomer_shift_mm_per_s": -10.1, "quadrupole_coupling_mm_per_s": 0}}}, "structure": {"cell": {"a": 7.739}, "sites": [["Sr", "4a", 0, 0, 0], ["Eu", "4b", 0.5, 0.5, 0.5], ["Au", "4c", 0.25, 0.25, 0.25], ["Sb", "4d", 0.75, 0.75, 0.75]], "relaxed_in": "r²SCAN+rVV10", "starting_structure": "a calculated one from the Alexandria database"}, "ground_state": {"method": "r²SCAN+rVV10", "program": "dft", "energy_above_hull_meV_per_atom": 41, "magnetic_order": "ferromagnetic"}, "notes_on_the_results": {"notes": ["No hyperfine field is given, since in our tests at Eu and Gd its contact part was 3 to 8 times the whole measured field."]}, "run_times": {"this_property": ["r²SCAN+rVV10 single point with electric field gradients (4 atoms, 432 k-points, spin-polarised): 37 s on 4 vCPUs (Intel Xeon)."]}}